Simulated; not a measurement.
{"formula": "CeOsGe3", "space_group": "I4mm", "property": "Mössbauer parameters", "of": {"nucleus": "189Os"}, "method": {"name": "r²SCAN", "program": "dft", "known_error": "These runs use the DFT code's usual PAW data, as the ground state did."}, "notes": ["The parameters are for atoms at rest. Velocities are for the γ ray of 36.2 keV. The coupling is eQVzz, for the ground level's tabulated quadrupole moment Q of +860 mb (Stone, IAEA, INDC(NDS)-0833, 2021).", "The hyperfine field rests on the calculated magnetic order, leaves out its orbital and dipolar parts, which can be as large, and isn't given as a value. It has hardly been tested at this nucleus, and may be several times off.", "The isomer shift is against a source of ¹⁸⁹Ir, from the density at the nucleus by a straight line that is fitted to the measured shifts of 5 sites. So few sites, none of them in an alloy, make the known error itself unsure, and three of them are complex ions, which we calculated in salts of our own choice. We haven't compared this nucleus's calculated couplings with measured ones.", "Spin–orbit coupling is left out, which can move the gradients at and beside Ce and Os. In our tests it moved some heavy elements' by next to nothing, and Bi's in Bi₂Se₃ by over half.", "The gradients are those of the magnetic state, whose order, uneven filling of the orbitals or slight distortion can give a site a gradient or an asymmetry that the structure's symmetry forbids.", "The remaining notes are on the crystal's structure and ground state.", "r²SCAN leaves the 4f electron of trivalent Ce at the Fermi level, which can make an insulator a metal. A partly filled 4f shell has several states in r²SCAN, and a calculation can end in one that is up to 0.1 eV per atom above the lowest.", "r²SCAN can give a metal moments that are too large, or that the real one lacks, and can choose the wrong order."], "values": {"sites": {"Os": {"isomer_shift_mm_per_s": -0.03, "quadrupole_coupling_mm_per_s": -3.61, "Vzz_1e21_V_per_m2": -5.07, "asymmetry": 0.07, "Vzz_axis": "along c (towards a neighbouring Ge)", "contact_hyperfine_field_T": null}}}, "structure": {"cell": {"a": 4.41, "c": 10.154}, "sites": [["Ce", "2a", 0, 0, 0], ["Os", "2a", 0, 0, 0.3376], ["Ge", "2a", 0, 0, 0.5703], ["Ge", "4b", 0, 0.5, 0.2356]], "relaxed_in": "r²SCAN", "starting_structure": "a calculated one, made by putting other elements into a structure from the Materials Project or the Crystallography Open Database and relaxing it with the learned potential PET-OMat"}, "ground_state": {"method": "r²SCAN", "program": "dft", "energy_above_hull_meV_per_atom": 0, "magnetic_order": "antiferromagnetic"}, "notes_on_the_results": {"notes": ["At Os the calculation gives a contact hyperfine field of size 0.2 T.", "By Löwdin's projections in the DFT code, Os's d orbitals hold 7.22 electrons, and dxy + dx²−y² − (dxz + dyz)/2 − dz² is −0.04, with z along the axis of Vzz. These counts move charge from anions to cations, so they compare only between sites with like neighbours, and to about 0.03 electron. A positive imbalance makes Vzz more positive, but uneven p orbitals, which aren't counted, often outweigh it."]}, "run_times": {"this_property": ["r²SCAN single point with electric field gradients, 3 runs (10 atoms, 2,304 k-points, spin-polarised): 5.0 to 8.6 min each on 16 vCPUs (Intel Xeon), summing to 21 min.", "r²SCAN single point with electric field gradients on a coarser k-mesh as a check (10 atoms, 960 k-points, spin-polarised): 3.5 min on 16 vCPUs (Intel Xeon).", "r²SCAN single point (10 atoms, 512 k-points, spin-polarised): 5.0 min on 16 vCPUs (Intel Xeon).", "Together these used 7.9 vCPU-hours."]}}